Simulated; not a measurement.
{"formula": "BaSrMgP2", "space_group": "Cmc2_1", "property": "Bader charges", "method": {"name": "r²SCAN+rVV10, with Bader's analysis of the density", "program": "our DFT code", "known_error": "In our tests on over 100 crystals, our DFT code's and VASP's mean charges of an element differed by 0.01 e in the median, and by about 0.3 e at most, in perchlorates, where our DFT code's match a calculation with all the electrons."}, "notes": ["Sites are numbered by element in the order of the structure's list, and are given only where an element's atoms differ by 0.05 e or more.", "A Bader charge is not an oxidation state: in a salt it's usually smaller, and in an alloy it also counts how the atoms share the space.", "Our own script averages the atoms' charges, and gives any maximum of the density on a bond between two like atoms of a non-metal or metalloid to those atoms.", "The remaining notes are on the crystal's structure and ground state.", "The gap in r²SCAN+rVV10 is typically 20 to 30% too narrow, by our tests."], "values": {"mean_charges_e": {"Ba": 1.26, "Sr": 1.43, "Mg": 1.57, "P": -2.13}, "charges_of_unlike_sites_e": {"P1": -2.18, "P2": -2.08}, "mean_basin_volumes_Å3": {"Ba": 28.6, "Sr": 21.2, "Mg": 7.1, "P": 42.2}}, "structure": {"cell": {"a": 4.344, "b": 16.009, "c": 8.121}, "sites": [["Ba", "4a", 0, 0.054, 0], ["Sr", "4a", 0, 0.2009, 0.3403], ["Mg", "4a", 0, 0.4037, 0.1381], ["P", "4a", 0, 0.1785, 0.7039], ["P", "4a", 0, 0.4456, 0.8125]], "relaxed_in": "r²SCAN+rVV10", "starting_structure": "a calculated one, made by putting other elements into a structure from the Materials Project or the Crystallography Open Database and relaxing it with the learned potential PET-OMat"}, "ground_state": {"method": "r²SCAN+rVV10", "program": "our DFT code", "energy_above_hull_meV_per_atom": 49, "magnetic_order": "none"}, "notes_on_the_results": {"notes": ["The remaining notes are on the crystal's structure and ground state.", "The crystal lies 49 meV per atom above another structure of this formula, one from OQMD in space group Cmc2_1 too but with its atoms arranged differently."]}, "run_times": {"this_property": ["Our DFT code, r²SCAN+rVV10 single point with Bader charges (10 atoms, 160 k-points): 28 s on 4 vCPUs (AMD EPYC)."]}}